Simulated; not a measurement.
{"formula": "Ba4MgIn2", "space_group": "R-3m", "property": "optical response and colour of a metal", "method": {"name": "r²SCAN", "program": "dft", "known_error": "In our tests on 21 metals, its reflectance near 633 nm missed the measured one by 4 percentage points in the median, but by 19 to 28 in copper, TiN and AuAl₂, and in an earlier test by 38 in VN."}, "notes": ["The spectrum is that of independent particles, without local fields or spin–orbit coupling. The free electrons' damping isn't calculated, but taken as 0.1 eV. The transitions between bands are smeared by 0.1 eV, and their lifetimes, which would smooth peaks and dips, are left out.", "A reflectance is a flat surface's at normal incidence, and the colour is that of its mirror reflection in daylight. They and ε are means over polarisations. The film is free-standing and has that mean ε, and the sunlight is AM1.5G. The sphere is far smaller than the wavelength, and a value for a range is a mean over photon energy. The dip is the lowest clear local minimum from 390 to 750 nm, and its place is only rough.", "The lowest plasmon is taken as the first energy at which ε₁ rises through zero with an ε₂ under 2, or under 5 if that zero is sharp. The strongest peak of energy loss can lie far higher. Over 8 eV ε₁ often grazes zero, so the plasmon can be many eV wide, and another zero could have counted. Its energy hasn't been tested against measurement."], "values": {"unscreened_plasma_energy_of_free_electrons_eV": 1.9, "least_unscreened_plasma_energy_over_polarisations_eV": 1.77, "polarisation_of_plasmon_and_onset": "across c", "lowest_plasmon_eV": 8.47, "interband_onset_eV": null, "reflectance_percent": {"450 nm": 51, "550 nm": 52, "633 nm": 46, "650 nm": 44}, "permittivity_at_633_nm": {"ε1": 3.2, "ε2": 15}, "dip_in_reflectance": {"wavelength_nm": 710, "reflectance_percent": 38}, "interband_ε2": {"0.5 eV": 33, "0.75 eV": 21, "1 eV": 18, "1.25 eV": 23, "1.5 eV": 13, "2 eV": 16, "3 eV": 5.6, "5 eV": 4.6}, "colour_CIELAB": {"L*": 77, "a*": -5, "b*": 1, "C*": 5}, "sunlight_absorbed_by_an_opaque_piece_percent": 49, "daylight_through_a_10_nm_film_percent": 31, "width_of_hyperbolic_range_eV": 0.0, "absorption_of_a_small_sphere_in_water_um2_per_um3": {"400 to 700 nm": 28, "700 to 1350 nm": 9.0}, "mean_interband_ε2_from_800_to_2500_nm": 21}, "structure": {"cell": {"a": 6.035, "c": 29.458}, "sites": [["Ba", "6c", 0, 0, 0.1263], ["Ba", "6c", 0, 0, 0.3773], ["Mg", "3a", 0, 0, 0], ["In", "6c", 0, 0, 0.2532]], "relaxed_in": "r²SCAN", "starting_structure": "a calculated one from the Alexandria database"}, "ground_state": {"method": "r²SCAN", "program": "dft", "energy_above_hull_meV_per_atom": 71, "magnetic_order": "none"}, "notes_on_the_results": {"notes": ["The free electrons' plasma energy is 1.90 eV (2.0 across c and 1.8 along c). The plasmon is given for light polarised across c, where the crystal conducts best. That polarisation's ε₁ first rises through zero at 0.86 eV, but with an ε₂ of 19 that is too damped to count as a plasmon. The lowest zero that is sharp, or has little loss, is the plasmon at 8.47 eV.", "Up to 8 eV, the mean ε₂ of the transitions between bands has local peaks of 16 at 2.1 eV, 5.4 at 4.9 eV and 1.4 at 6.8 eV. For light polarised across c, the ε₂ of the transitions between bands is already over 1 at 0.3 eV, the lowest energy that is looked at, so no onset is given. A clear window, in which it stays under 1 just above the plasmon, is looked for only where the plasmon lies under 5 eV.", "At 633 nm, depending on the polarisation, it reflects 45% across c and 48% along c, a contrast of 3 points.", "Between 0.5 and 5 eV, a small sphere of it in water absorbs with its most prominent peak at 4.20 eV, where its cross-section for each volume is 113 μm² per μm³ and ε is −2.4 + 3.6i for the polarisation that absorbs most. The sphere's plasmon needs ε₁ near −3.5 and a small ε₂.", "From 1.98 eV to 2.10 eV, ε₁ is negative for one polarisation and positive for another, and that is the widest of several such stretches. But to count as hyperbolic it has to be larger in size than ε₂ in both, and no such range is 0.05 eV wide. Within that stretch it comes nearest at 2.06 eV, where ε is 1.6 + 17i across c and −1.3 + 14i along c."]}, "run_times": {"this_property": ["r²SCAN single point with independent-particle optics (7 atoms, 196 k-points, 140 bands, k·p interpolation between the k-points): 51 s on 4 vCPUs (AMD EPYC)."]}}